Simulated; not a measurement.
{"reaction": "Ge(OMe)4 + NH3 → Ge(NH2)(OMe)3 + MeOH", "what": "Exchange of OMe in tetramethoxygermane with NH3, in the gas", "ligands": {"OMe": "methoxo", "NH2": "amido"}, "about": "Each species is calculated as one uncharged molecule in vacuum, in its lowest form found, whatever its form in a real solid, liquid or vapour. Molecules are chosen to fill series, and some have never been made.", "series": ["Exchange of OMe in M(OMe)4 with NH3, in the gas", "Exchange of X in GeX4 with NH3, in the gas", "Exchange of OMe in Ge(OMe)4 with a co-reactant, in the gas"], "method": {"program": "The DFT code, in Gaussian basis sets, with all electrons and scalar relativity (X2C).", "structures": "Shapes, conformers and spins were searched with the learned potential OrbMol-v2. The lowest few of each spin were then relaxed in PBE0-D3(BJ), which also gave the harmonic vibrations. That used x2c-TZVPPall on C and H, and the energies' basis on other atoms.", "energies": "Single points on those structures, each with a search for lower electronic states, in x2c-TZVPPall (quadruple zeta from K on) with added diffuse functions, and with no counterpoise correction. Open shells are unrestricted, and so is a singlet where that lowers it. Each species has the spin that is lowest in ωB97M-V, which is the main method. ωB97M(2) is a double hybrid.", "CCSD(T)": "On restricted Hartree–Fock orbitals, in x2c-TZVPPall, plus MP2's change on going to x2c-QZVPPall with added diffuse functions. Hf to Hg instead have cc-pwCVTZ-PP and cc-pwCVQZ-PP, with core potentials. The valence is correlated, with any shells just under it, and the rest is frozen. It isn't extrapolated to a complete basis.", "thermal_terms": "An ideal gas at 1 bar, of rigid rotors with PBE0-D3(BJ)'s unscaled harmonic vibrations. The entropy of modes under about 100 cm⁻¹ is damped by Grimme's formula. Only one conformer counts, so entropies and free energies of floppy molecules are rough. All the methods share these terms, and the spin–orbit shift.", "charges_and_bond_orders": "Intrinsic charges and spin populations come from the DFT code's own form of intrinsic atomic orbitals, and bond orders are Wiberg–Mayer indices in similar orbitals.", "spin_orbit_coupling": "Only degenerate radicals' first-order lowering is counted, from their PBE0 orbitals, or for a free atom from the DFT code's built-in PBE atom."}, "check_against_measurements": "This reaction counts as unchecked, as the check had too few cases like it. On 30 measured exchange enthalpies (nearly all the mean, per ligand, of replacing all of a centre's halides, methyls or hydrides with HF or water), ωB97M-V is off by a mean of 5 kJ/mol (11%), and passes the marks that were set beforehand.", "check_of_the_search": "Of 139 random reactions that were searched again, with 2.5 times the effort and other random starts, 0 of 263 species and 2 of 32 saddles came out over 4 kJ/mol lower. The largest fall in a barrier was 41 kJ/mol (13%). The reaction enthalpies moved by a mean of 0.1 kJ/mol (0.04%). That leaves out 1 whose repeat hadn't ended.", "products_less_reactants": {"enthalpy_at_298_K_kJ_per_mol": {"ωB97M-V": 21.0, "PBE0-D3(BJ)": 18.2, "r²SCAN-D4": 24.3, "ωB97M(2)": 23.3, "CCSD(T)": 22.8}, "agreement": "The 5 values agree on its sign. They span 6 kJ/mol, or 29% of ωB97M-V's.", "its_parts_kJ_per_mol": {"ωB97M-V electronic energy": 21.4, "spin–orbit shift": 0.0, "PBE0-D3(BJ) zero-point energy": 2.1, "heating to 298 K": -2.5}, "PBE0-D3(BJ)_entropy_at_298_K_J_per_mol_K": 27, "ωB97M-V_Gibbs_energy_at_1_bar_kJ_per_mol": {"298 K": 13, "500 K": 6, "700 K": -3}, "D3(BJ)_dispersion's_part_of_PBE0's_value_kJ_per_mol": 0.6}, "barrier": {"path": "One step, in the reactant's spin, in which one molecule of the co-reactant binds to the centre, and passes a hydrogen to the leaving ligand's donor atom. No other mechanism was searched, and one may be faster. Any complex of the two reactants isn't calculated here. Where a Lewis acid meets a base such as NH3 or H2O, the barrier from their complex can be higher by 100 kJ/mol or more.", "search": "It's the lowest found in 40 tries with the learned potential OrbMol-v2, refined in PBE0-D3(BJ). Only the potential's own saddle, which lies close by, was followed downhill to both sides.", "check_against_measurements": "This kind of step is unchecked, as the check had no such case. A check on 9 measured activation energies (of β-hydride elimination from alkyls of B, Al and Ga, and of the decay of SiH4, Si2H6 and GeH4) missed its marks, as only 5 gave a saddle in PBE0. With ωB97M-V added for such saddles, 9 of the same cases give one, and ωB97M-V is off by a mean of 10 kJ/mol (6.3%), and most on Si2H6, whose saddle lies under its products. Its changes between like molecules are 83% off, and too few are clear for a verdict.", "from_the_separate_reactants_to_the_saddle_without_tunnelling": {"enthalpy_at_298_K_kJ_per_mol": {"ωB97M-V": 67.9, "PBE0-D3(BJ)": 58.5, "r²SCAN-D4": 53.7, "ωB97M(2)": 72.0, "CCSD(T)": 74.2}, "agreement": "The 5 values agree on its sign. They span 20 kJ/mol, or 30% of ωB97M-V's.", "its_parts_kJ_per_mol": {"ωB97M-V electronic energy": 73.9, "spin–orbit shift": 0.0, "PBE0-D3(BJ) zero-point energy": 0.5, "heating to 298 K": -6.5}, "PBE0-D3(BJ)_entropy_at_298_K_J_per_mol_K": -163, "ωB97M-V_Gibbs_energy_at_1_bar_kJ_per_mol": {"298 K": 116, "500 K": 148, "700 K": 178}, "D3(BJ)_dispersion's_part_of_PBE0's_value_kJ_per_mol": -12.8}, "saddle_in_PBE0-D3(BJ)": {"imaginary_wavenumber_cm⁻¹": 1079, "breaking": [{"bond": "N–H", "length_Å": 1.237, "order": 0.48}, {"bond": "Ge–O", "length_Å": 2.066, "order": 0.37}], "forming": [{"bond": "O–H", "length_Å": 1.245, "order": 0.37}, {"bond": "Ge–N", "length_Å": 1.949, "order": 0.6}], "moving_hydrogen's_intrinsic_charge_e": 0.35, "centre's_intrinsic_charge_e": 1.59, "atoms_Å": "Ge 0.000 0.000 0.000; C 1.015 1.383 2.193; O 0.060 1.324 1.159; H 0.852 0.606 2.942; H 2.038 1.286 1.813; H 0.918 2.363 2.665; C 1.945 -1.962 1.477; O 0.688 -1.346 1.409; H 2.239 -2.402 0.520; H 2.709 -1.230 1.754; H 1.929 -2.744 2.242; C 1.665 0.161 -2.220; O 1.437 -0.404 -0.949; H 2.364 -0.489 -2.751; H 2.119 1.154 -2.138; H 0.748 0.246 -2.808; C -0.986 2.185 -1.459; O -1.078 0.809 -1.190; H -1.196 2.788 -0.571; H 0.002 2.476 -1.836; H -1.722 2.428 -2.230; N -1.239 -1.494 0.176; H -0.342 -1.866 0.943; H -2.144 -1.232 0.543; H -1.371 -1.971 -0.706"}}, "rates": {"method": "Transition-state theory for this one path, with no tunnelling or recrossing, for a free precursor molecule in 100 Pa of the co-reactant. It's capped where the step or its reverse would outrun the collisions of hard spheres 5 Å across. Where the two bind by over about 90 kJ/mol, most of the precursor can be held as their complex, and reacts more slowly than this. It's the forward rate alone, in the high-pressure limit, so a small molecule at a reactor's pressure can be far slower, and a surface far faster. The rates aren't checked against measurements, and an error of 10 kJ/mol changes one 8-fold at 300 °C. The methods share their entropies, whose error can be tenfold too, and isn't in the spread.", "200 °C": {"log10_of_the_rate_per_s": {"ωB97M-V": -5.9, "PBE0-D3(BJ)": -4.8, "r²SCAN-D4": -4.3, "ωB97M(2)": -6.3, "CCSD(T)": -6.6}, "spread_across_methods_in_powers_of_ten": 2.3, "in_ωB97M-V": {"set_by": "the saddle", "ΔH_kJ_per_mol": 68, "log10_of_the_prefactor_of_exp(−ΔH/RT)_per_s": 1.7}}, "300 °C": {"log10_of_the_rate_per_s": {"ωB97M-V": -4.4, "PBE0-D3(BJ)": -3.6, "r²SCAN-D4": -3.1, "ωB97M(2)": -4.8, "CCSD(T)": -5.0}, "spread_across_methods_in_powers_of_ten": 1.9, "in_ωB97M-V": {"set_by": "the saddle", "ΔH_kJ_per_mol": 69, "log10_of_the_prefactor_of_exp(−ΔH/RT)_per_s": 1.8}}, "400 °C": {"log10_of_the_rate_per_s": {"ωB97M-V": -3.4, "PBE0-D3(BJ)": -2.6, "r²SCAN-D4": -2.3, "ωB97M(2)": -3.7, "CCSD(T)": -3.9}, "spread_across_methods_in_powers_of_ten": 1.6, "in_ωB97M-V": {"set_by": "the saddle", "ΔH_kJ_per_mol": 70, "log10_of_the_prefactor_of_exp(−ΔH/RT)_per_s": 2.0}}}, "species": [{"species": "Ge(OMe)4", "name": "tetramethoxygermane", "formula": "C4H12GeO4", "spin": "singlet", "starts_relaxed": {"by the learned potential": 32, "by DFT, until clearly higher": 3}, "in_PBE0-D3(BJ)": {"bonds_to_the_centre": [{"ligand": "OMe", "count": 4, "distances_Å": {"Ge–O": 1.749}, "bond_order": 0.78, "relaxed_force_constant_N_per_m": 413, "ligand's_intrinsic_charge_e": -0.42}], "angles_degrees": {"O–Ge–O": [107, 114]}, "centre's_charge_e": {"intrinsic": 1.67, "Bader": 2.49}, "dipole_moment_D": 0.04, "highest_filled_level_eV": -8.12, "orbital_gap_eV": 7.87, "zero_point_energy_kJ_per_mol": 443.4, "entropy_at_298_K_J_per_mol_K": 492, "strongest_harmonic_infrared_bands_[cm⁻¹,km/mol]": [[680, 215], [1105, 860], [3023, 248], [3092, 109], [3122, 96]], "atoms_Å": "Ge 0.000 0.000 0.000; C -1.197 -0.711 2.353; O -0.391 -1.138 1.269; H -1.298 -1.555 3.037; H -0.740 0.125 2.889; H -2.196 -0.412 2.020; C -1.924 -0.510 -1.874; O -1.359 0.453 -1.002; H -1.185 -0.894 -2.583; H -2.352 -1.352 -1.322; H -2.723 -0.019 -2.430; C 2.295 -1.417 -0.462; O 1.173 -0.774 -1.039; H 2.931 -0.710 0.080; H 2.875 -1.852 -1.276; H 1.994 -2.215 0.223; C 0.782 2.621 -0.007; O 0.577 1.458 0.774; H 1.571 2.474 -0.752; H -0.132 2.929 -0.521; H 1.091 3.419 0.670"}}, {"species": "NH3", "name": "ammonia", "formula": "H3N", "smiles": "N", "spin": "singlet"}, {"species": "Ge(NH2)(OMe)3", "name": "aminotrimethoxygermane", "formula": "C3H11GeNO3", "spin": "singlet", "starts_relaxed": {"by the learned potential": 32, "by DFT, until clearly higher": 3}, "in_PBE0-D3(BJ)": {"bonds_to_the_centre": [{"ligand": "NH2", "count": 1, "distances_Å": {"Ge–N": 1.799}, "bond_order": 0.91, "relaxed_force_constant_N_per_m": 359, "ligand's_intrinsic_charge_e": -0.3}, {"ligand": "OMe", "count": 3, "distances_Å": {"Ge–O": 1.761}, "bond_order": 0.76, "relaxed_force_constant_N_per_m": 389, "ligand's_intrinsic_charge_e": -0.44}], "angles_degrees": {"N–Ge–O": [105, 112, 114], "O–Ge–O": [104, 109, 114]}, "centre's_charge_e": {"intrinsic": 1.6, "Bader": 2.42}, "dipole_moment_D": 0.48, "highest_filled_level_eV": -7.81, "orbital_gap_eV": 7.47, "zero_point_energy_kJ_per_mol": 400.9, "entropy_at_298_K_J_per_mol_K": 472, "strongest_harmonic_infrared_bands_[cm⁻¹,km/mol]": [[558, 135], [659, 220], [1109, 388], [1129, 190], [3013, 111]], "atoms_Å": "Ge 0.000 0.000 0.000; N -0.874 -0.503 1.490; H -0.861 0.189 2.225; H -1.827 -0.782 1.306; C -0.502 -0.513 -2.647; O -0.967 -0.648 -1.321; H -0.612 0.514 -3.008; H 0.549 -0.807 -2.748; H -1.104 -1.166 -3.281; C 1.807 -2.045 -0.007; O 1.634 -0.647 -0.114; H 1.398 -2.433 0.931; H 2.879 -2.248 -0.032; H 1.334 -2.577 -0.839; C 1.307 2.315 -0.763; O 0.226 1.737 -0.057; H 2.247 1.792 -0.571; H 1.122 2.320 -1.842; H 1.403 3.349 -0.426"}}, {"species": "MeOH", "name": "methanol", "formula": "CH4O", "smiles": "CO", "spin": "singlet"}], "run_times": ["search over shapes, conformers and spins, with the learned potential OrbMol-v2, 4 runs (4 to 21 atoms): 11 to 188 s each on 4 vCPUs (AMD EPYC).", "PBE0-D3(BJ) relaxations and vibrations, in the DFT code, 2 runs (19 to 21 atoms): 279 to 301 s each on 8 vCPUs (AMD EPYC).", "single points in four functionals, with PBE0's charges and bond orders, in the DFT code, 3 runs (19 to 25 atoms): 112 to 173 s each on 8 vCPUs (AMD EPYC).", "PBE0-D3(BJ) relaxations and vibrations, in the DFT code, 2 runs (4 to 6 atoms): 7 to 16 s each on 4 vCPUs (AMD EPYC).", "single points in four functionals, with PBE0's charges and bond orders, in the DFT code, 2 runs (4 to 6 atoms): 15 to 20 s each on 4 vCPUs (AMD EPYC).", "CCSD(T) in a triple-zeta basis, and MP2 in a quadruple-zeta one, in the DFT code (21 atoms): 414 s on 32 vCPUs (AMD EPYC).", "CCSD(T) in a triple-zeta basis, and MP2 in a quadruple-zeta one, in the DFT code, 2 runs (4 to 6 atoms): 3 to 5 s each on 4 vCPUs (AMD EPYC).", "CCSD(T) in a triple-zeta basis, and MP2 in a quadruple-zeta one, in the DFT code (19 atoms): 497 s on 16 vCPUs (AMD EPYC).", "search for the saddle point, with the learned potential OrbMol-v2 (25 atoms): 473 s on 4 vCPUs (Intel Xeon).", "PBE0-D3(BJ) saddle search and vibrations, in the DFT code (25 atoms): 248 s on 8 vCPUs (AMD EPYC).", "CCSD(T) in a triple-zeta basis, and MP2 in a quadruple-zeta one, in the DFT code (25 atoms): 31 s on one H100."]}